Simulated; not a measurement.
{"formula": "SrRhBi", "space_group": "P2_1/m", "property": "relaxed structure and formation energy", "method": {"name": "r²SCAN+rVV10", "program": "dft"}, "notes": ["A learned potential took the relaxation's first steps, and DFT finished it. No distortion of lower symmetry was looked for, except any that an order of spins or orbitals brings, so the crystal may be unstable against one.", "The values with spin–orbit coupling rest on a further run, with no atom moved. All the others leave it out. In our tests on four compounds of Pb, formation energies lay 0.12 eV per atom below measured enthalpies on average without the coupling, and 0.03 below with it.", "The hull is built from a list of measured and predicted phases of these elements, in the same method. Most of those were relaxed by a learned potential and then loosely by DFT, which in a few left the potential's cell as it was.", "In our tests the cohesive energies of 22 transition metals missed by 0.4 eV per atom on average, and a compound carries its elements' errors in proportion.", "Without spin–orbit coupling, which lowers free atoms of Tl, Pb, Bi and Po, the cohesive energy is too high.", "The states at the Fermi level are averaged over about 0.1 eV.", "The formation energy is relative to fcc Sr (ferromagnetic in r²SCAN+rVV10, unlike the real metal; the moments lower that metal by about 8 meV per Sr atom), fcc Rh and rhombohedral Bi."], "values": {"formation_energy_eV_per_atom": -0.579, "energy_above_hull_meV_per_atom": 108, "cohesive_energy_eV_per_atom": 4.02, "band_gap_eV": 0.0, "states_at_fermi_level_per_eV_per_atom": 0.43, "unenhanced_sommerfeld_coefficient_mJ_per_K2_per_mol_of_atoms": 1.0, "density_g_per_cm3": 7.51, "volume_Å3_per_atom": 29.43, "magnetic_order": "none", "formation_energy_with_spin_orbit_eV_per_atom": -0.557, "band_gap_with_spin_orbit_eV": 0.0, "states_at_fermi_level_with_spin_orbit_per_eV_per_atom": 0.51, "dimensions_of_bonding": 3, "is_polar": false, "nearest_neighbours_Å": {"Rh–Bi": 2.69, "Sr–Rh": 2.98}, "neighbours": {"Sr": "4 Rh (1 at 2.98, 1 at 3.13 and 2 at 3.31 Å) and 6 Bi at 3.48 to 3.67 Å", "Rh": "3 Bi at 2.69 Å, 2 Rh at 2.79 Å and 4 Sr (1 at 2.98, 1 at 3.13 and 2 at 3.31 Å)", "Bi": "3 Rh at 2.69 Å and 6 Sr at 3.48 to 3.67 Å"}, "lowest_mixture_of_other_formulas": [{"formula": "Sr4Bi3", "space_group": "Pbam", "share_of_atoms": 0.583, "formation_energy_eV_per_atom": -1.121, "structure_is_by_analogy": true}, {"formula": "Rh", "share_of_atoms": 0.25}, {"formula": "RhBi", "space_group": "P6_3/mmc", "share_of_atoms": 0.167, "formation_energy_eV_per_atom": -0.202, "structure_is_from": "the Materials Project"}], "energy_above_that_mixture_meV_per_atom": 108}, "structure": {"cell": {"a": 5.684, "b": 4.551, "c": 7.099, "beta": 105.95}, "sites": [["Sr", "2e", 0.2129, 0.25, 0.2262], ["Rh", "2e", 0.642, 0.25, 0.0615], ["Bi", "2e", 0.2749, 0.25, 0.7272]], "relaxed_in": "r²SCAN+rVV10", "before_relaxation": {"source": "a calculated one from the Alexandria database", "space_group": "P2_1/m", "cell": {"a": 5.807, "b": 4.603, "c": 7.162, "beta": 106.27}, "sites": [["Sr", "2e", 0.2133, 0.25, 0.2221], ["Rh", "2e", 0.6458, 0.25, 0.062], ["Bi", "2e", 0.2745, 0.25, 0.7276]]}}, "notes_on_the_results": {"notes": ["Another structure of this formula, one from Alexandria in space group P2_1/c, lies 46 meV per atom below the crystal. That structure has a formation energy of −0.624 eV per atom and 27.1 Å³ per atom, and is listed with 12 atoms in its primitive cell. On its own mesh of k-points, that structure's gap is zero in r²SCAN+rVV10.", "The Sr₄Bi₃ in the mixture lies 22 meV per atom below a measured form, which is in space group I-43d (COD 4344124).", "No lower state came from starting with parallel or opposed spins."], "on_the_method": {"known_error": "On compounds with a large volume per atom in our tests, it missed measured formation enthalpies by 0.06 eV per atom and volumes by 1.7% on average. Its competing phases and elements may have used any of our builds. Put on one zero, their energies agreed within 0.13 meV per atom in nine of ten, but about one magnetic run in fifty ended in another state."}}, "run_times": {"relaxation_and_ground_state": ["The learned potential PET-MAD, first guess at the structure, which DFT may not use (6 atoms): 10 s on 4 vCPUs (AMD EPYC).", "r²SCAN+rVV10 single point, 4 runs (6 atoms): from 11 s (180 k-points, light settings) to 25 s (200 k-points, light settings) on 4 vCPUs (Intel Xeon), summing to 67 s.", "r²SCAN+rVV10 single point, 9 runs: from 9 s (6 atoms, 200 k-points, spin-polarised, light settings) to 28 s (12 atoms, 100 k-points, spin-polarised, light settings) on 16 vCPUs (Intel Xeon), summing to 2.1 min.", "r²SCAN+rVV10 relaxation (6 atoms, 200 k-points, 7 steps): 17 s on 16 vCPUs (Intel Xeon).", "r²SCAN+rVV10 single point with band energies (6 atoms, 240 k-points, bands at 356 k-points): 12 s on 16 vCPUs (Intel Xeon).", "r²SCAN+rVV10 single point with density of states (6 atoms, 120 k-points, 960-point k-mesh for the density of states): 7 s on 16 vCPUs (AMD EPYC).", "r²SCAN+rVV10+SOC single point with density of states (6 atoms, 120 k-points, 960-point k-mesh for the density of states): 53 s on 16 vCPUs (Intel Xeon).", "Together these used 63 vCPU-minutes."]}}